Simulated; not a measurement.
{"formula": "ScAu3Al7", "space_group": "R-3c", "property": "Bader charges", "method": {"name": "r²SCAN, with Bader's analysis of the density", "program": "our DFT code", "known_error": "In our tests on over 100 crystals, our DFT code's and VASP's mean charges of an element differed by 0.01 e in the median, and by about 0.3 e at most, in perchlorates, where our DFT code's match a calculation with all the electrons."}, "notes": ["Sites are numbered by element in the order of the structure's list, and are given only where an element's atoms differ by 0.05 e or more.", "A Bader charge is not an oxidation state: in a salt it's usually smaller, and in an alloy it also counts how the atoms share the space.", "Our own script averages the atoms' charges, and gives any maximum of the density on a bond between two like atoms of a non-metal or metalloid to those atoms.", "Electrons between the atoms, as in an electride, count as an atom's unless the density has a maximum there.", "The values leave out spin–orbit coupling."], "structure": {"cell": {"a": 7.98, "c": 20.824}, "sites": [["Sc", "6b", 0, 0, 0], ["Au", "18e", 0.3273, 0, 0.25], ["Al", "6a", 0, 0, 0.25], ["Al", "36f", 0.0101, 0.2062, 0.1371]], "relaxed_in": "r²SCAN", "starting_structure": "a calculated one from the Alexandria database"}, "values": {"mean_charges_e": {"Sc": 1.6, "Au": -3.84, "Al": 1.42}, "charges_of_unlike_sites_e": {"Al1": 1.3, "Al2": 1.44}, "mean_basin_volumes_Å3": {"Sc": 12.6, "Au": 36.9, "Al": 9.8}}, "ground_state": {"method": "r²SCAN", "program": "our DFT code", "energy_above_hull_meV_per_atom": 31, "magnetic_order": "none"}, "run_times": {"this_property": ["Our DFT code, r²SCAN single point with Bader charges (22 atoms, 320 k-points): 17 s on 16 vCPUs (AMD EPYC)."]}}